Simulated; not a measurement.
{"formula": "Ca2PdGa3", "space_group": "Fmmm", "property": "relaxed structure and formation energy", "method": {"name": "r²SCAN", "program": "dft", "known_error": "On alloys and other crystals with few anions or none in our tests, it missed measured formation enthalpies by 0.05 eV per atom and volumes by 1.5% on average. Its competing phases and elements may have used any of our builds. Put on one zero, their energies agreed within 0.13 meV per atom in nine of ten, but about one magnetic run in fifty ended in another state."}, "notes": ["A learned potential took the relaxation's first steps, and DFT finished it. No distortion of lower symmetry was looked for, except any that an order of spins or orbitals brings, so the crystal may be unstable against one.", "The hull is built from a list of measured and predicted phases of these elements, in the same method. Most of those were relaxed by a learned potential and then loosely by DFT, which in a few left the potential's cell as it was.", "In our tests the cohesive energies of 22 transition metals missed by 0.4 eV per atom on average, and a compound carries its elements' errors in proportion.", "The states at the Fermi level are averaged over about 0.1 eV.", "A label such as Ca1 counts that element's sites, in the structure's order.", "The formation energy is relative to fcc Ca, fcc Pd (ferromagnetic in r²SCAN, unlike the real metal; the moments lower that metal by about 10 meV per Pd atom) and α-Ga."], "structure": {"cell": {"a": 7.269, "b": 8.979, "c": 15.522}, "sites": [["Ca", "8f", 0.25, 0.25, 0.25], ["Ca", "8g", 0.2475, 0, 0], ["Pd", "8i", 0, 0, 0.1666], ["Ga", "8i", 0, 0, 0.3302], ["Ga", "16m", 0, 0.2459, 0.0847]], "relaxed_in": "r²SCAN", "before_relaxation": {"source": "a calculated one from the Alexandria database", "space_group": "Fmmm", "cell": {"a": 7.135, "b": 9.115, "c": 15.774}, "sites": [["Ca", "8f", 0.25, 0.25, 0.25], ["Ca", "8g", 0.2482, 0, 0], ["Pd", "8i", 0, 0, 0.1666], ["Ga", "8i", 0, 0, 0.33], ["Ga", "16m", 0, 0.2454, 0.0847]]}}, "values": {"formation_energy_eV_per_atom": -0.638, "energy_above_hull_meV_per_atom": 56, "cohesive_energy_eV_per_atom": 3.44, "band_gap_eV": 0.0, "states_at_fermi_level_per_eV_per_atom": 0.45, "unenhanced_sommerfeld_coefficient_mJ_per_K2_per_mol_of_atoms": 1.06, "density_g_per_cm3": 5.19, "volume_Å3_per_atom": 21.11, "magnetic_order": "none", "dimensions_of_bonding": 3, "is_polar": false, "nearest_neighbours_Å": {"Pd–Ga": 2.54, "Ca–Ga": 3.14}, "neighbours": {"Ca1": "8 Ga (4 at 3.14 and 4 at 3.15 Å), 4 Pd at 3.16 Å and 2 Ca at 3.63 Å", "Ca2": "10 Ga (4 at 3.14 and 6 at 3.21 Å), 2 Pd at 3.15 Å and 2 Ca at 3.60 and 3.67 Å", "Pd": "3 Ga (1 at 2.54 and 2 at 2.55 Å) and 6 Ca (2 at 3.15 and 4 at 3.16 Å)", "Ga1": "1 Pd at 2.54 Å, 2 Ga at 2.64 Å and 6 Ca (4 at 3.15 and 2 at 3.21 Å)", "Ga2": "1 Pd at 2.55 Å, 2 Ga at 2.63 and 2.64 Å and 6 Ca (4 at 3.14 and 2 at 3.21 Å)"}, "lowest_mixture_of_other_formulas": [{"formula": "CaGa2", "space_group": "P6_3/mmc", "share_of_atoms": 0.5, "formation_energy_eV_per_atom": -0.601, "structure_is_from": "the Materials Project"}, {"formula": "CaPdGa", "space_group": "Pnma", "share_of_atoms": 0.5, "formation_energy_eV_per_atom": -0.773, "structure_is_by_analogy": true}], "energy_above_that_mixture_meV_per_atom": 49}, "notes_on_the_results": {"notes": ["The crystal lies 56 meV per atom above another structure of this formula, one from Alexandria in space group Cm. That structure has a formation energy of −0.694 eV per atom and 20.7 Å³ per atom, and is listed with 6 atoms in its primitive cell. On its own mesh of k-points, that structure's gap is zero in r²SCAN.", "No moments survive from a start with parallel spins."]}, "run_times": {"relaxation_and_ground_state": ["The learned potential PET-MAD, first guess at the structure, which DFT may not use (12 atoms): 13 s on 4 vCPUs (AMD EPYC).", "r²SCAN single point, 3 runs (12 atoms): from 11 s (128 k-points, light settings) to 23 s (128 k-points, spin-polarised, light settings) on 4 vCPUs (Intel Xeon), summing to 46 s.", "r²SCAN single point (12 atoms, 384 k-points): 16 s on 16 vCPUs (Intel Xeon).", "r²SCAN relaxation, 2 runs (12 atoms, 5 steps): 17 s (189 k-points) and 28 s (384 k-points) on 16 vCPUs (Intel Xeon).", "r²SCAN single point with band energies (12 atoms, 189 k-points, bands at 193 k-points): 26 s on 16 vCPUs (Intel Xeon).", "Together these used 27 vCPU-minutes."]}}